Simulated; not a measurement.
{"material": "amorphous SiO₂/largely crystalline HfO₂ with an oxide layer of 75% La and 25% Al", "family": "dipole layers between amorphous silica and largely crystalline hafnia", "design": {"dopant": "La", "codopant": "Al", "share": 25}, "added_cations_1e14_per_cm2": {"Al": 1.81, "La": 5.44}, "method": "Learned potentials made this structure. NEP89 quenched the two films, and PET-MAD relaxed them, and then, with every mass set to 25 u, melted the middle of the stack at 5000 K, held it at 3200 K for 4.5 ps, cooled it to 1400 K in 9 ps and then to 100 K, and relaxed it. r²SCAN at 500 eV (PAW, Γ point, dipole correction) then relaxed it for up to 12 steps, towards 0.12 eV/Å. Atoms tagged 0 stayed where the potentials put them, and those tagged 2 moved as one body. The undoped stacks' and crystalline oxides' values were calculated beforehand in the DFT code, with the same PAW files. A threshold shift is the vacuum step of a blank, which is the same stack with a layer of HfO₂, less this stack's.", "check_against_measurements": "This method missed its check: for six elements, differences between mean shifts were 0.32 V off, where 0.25 was allowed and predicting no change gives 0.44. That supports a large change's direction, and not its size. The other quantities are unchecked. Measured with Al alone, in other stacks: +40 mV for each 10¹⁴/cm² (Suarez-Segovia et al., IEEE Electron Device Letters), and +0.12 V for 0.56 nm of its oxide (Zheng et al., IEEE Transactions on Electron Devices, 2022).", "limits": "There is no silicon channel, gate metal or fixed charge, and the layer was put at the interface by hand. The potentials have no explicit long-range electrostatics. PET-MAD's energies favour large dipoles more than r²SCAN's do, so it probably exaggerates differences between layers. The slab's free faces can set its gap. The melt's height is fixed by an assumed volume for each oxide, which the added thickness mostly repeats.", "note": "This is one small glass. Its step scatters from glass to glass by 0.6 to 1.2 V, depending on the layer, so only the mean of many is a prediction. A state's shares are as the DFT code divides it among the atoms, and another division would give other shares.", "zero_of_the_shifts": "The blank only adds HfO₂ to HfO₂, which should shift nothing, yet its vacuum step lies 0.26 ± 0.05 V from that of the stack with no layer, for an unknown cause. So the zero of these shifts is unsure by about that much, and those from the blank were mostly more negative than the measured ones.", "threshold_shift_of_all_cells_V": {"mean": -0.486, "standard_error": 0.073, "cells": 128, "mean_from_the_stack_with_no_layer": -0.221}, "r2SCAN": {"vacuum_step_hafnia_less_silica_eV": -0.417, "slab_gap_eV": 4.356, "highest_filled_state_shares": {"O": 0.96, "Si": 0.0, "Hf": 0.04, "Al": 0.0, "La": 0.0}, "lowest_empty_state_shares": {"O": 0.08, "Si": 0.01, "Hf": 0.02, "Al": 0.0, "La": 0.89}, "threshold_shift_V": -1.001, "largest_force_left_eV_per_angstrom": 0.094, "dopants": {"Al": {"effective_coordination_number": 3.99, "oxygen_bond_angstrom": 1.762, "share_of_its_oxygens_on_Si": 0.43, "share_of_its_oxygens_on_Hf": 0.14}, "La": {"effective_coordination_number": 5.68, "oxygen_bond_angstrom": 2.437, "share_of_its_oxygens_on_Si": 0.57, "share_of_its_oxygens_on_Hf": 0.47}}, "Si_O_Si_bridges": 40, "oxygens_on_one_Si": 16, "O_O_bonds": 0}, "structure_from_the_learned_potentials": {"cell_angstrom": [10.5, 10.5, 29.0], "elements": "O O O O O O Si O O O O O Si Si O O Si O O Si O O Si Si O O O Si O Si Si O O O O O Si O O O Si O O Si Si Si O Si Si Si Si Si O O Si Si O O O O O Si O O Si O O O O O O O Hf O Hf Hf O Hf Hf Hf O Hf O O O O O O O Hf Hf O Hf Hf O O O O Hf O O O Hf O O O O Hf O O O O O Hf O O O Hf Hf Hf O Hf O O O Hf Hf O O O O O O O O O O Hf Hf O O O Hf O O O Al O La O O O O La O La La La O Al O O La O", "tags": "11011101000011110100001111110101011001101010001011111001111110011000000121112121222212212121211121221121211211122111211112222122112212222121112211111111111111111111", "positions_angstrom": [[8.723, 1.411, 12.04], [0.825, 8.082, 11.916], [5.738, 10.232, 6.236], [5.679, 3.739, 15.815], [3.095, 7.288, 11.479], [2.225, 1.823, 9.434], [6.43, 6.566, 7.464], [1.53, 4.301, 14.971], [1.25, 0.537, 7.349], [0.655, 1.933, 5.229], [3.642, 8.702, 6.674], [6.142, 5.999, 8.986], [4.84, 1.341, 12.183], [6.828, 6.386, 10.475], [10.078, 1.374, 9.021], [1.281, 5.314, 12.003], [0.728, 7.141, 7.865], [0.98, 7.409, 9.429], [9.621, 7.134, 5.318], [8.644, 1.46, 8.203], [10.139, 5.967, 7.623], [3.02, 0.403, 5.556], [4.061, 6.538, 10.402], [8.43, 8.959, 10.954], [6.383, 5.506, 13.931], [7.432, 10.171, 10.554], [8.998, 5.837, 13.639], [1.799, 6.791, 12.262], [0.461, 9.756, 5.123], [5.414, 5.269, 15.179], [0.999, 1.764, 8.386], [5.472, 6.902, 11.158], [2.16, 6.698, 7.213], [7.44, 5.227, 11.48], [6.248, 1.777, 11.572], [4.944, 6.432, 6.75], [1.363, 0.512, 5.733], [7.789, 2.101, 9.462], [8.513, 8.787, 12.537], [7.773, 0.113, 7.977], [3.168, 0.414, 9.539], [8.379, 9.39, 5.807], [7.104, 0.834, 14.619], [7.14, 9.61, 6.864], [4.124, 10.233, 6.613], [3.674, 7.267, 7.385], [3.666, 4.979, 10.378], [10.28, 2.947, 6.213], [7.728, 4.999, 13.083], [5.73, 0.014, 14.781], [0.858, 8.716, 10.379], [7.62, 1.262, 10.883], [6.804, 4.535, 18.043], [0.056, 8.493, 7.27], [9.87, 8.713, 5.817], [2.299, 5.701, 15.036], [3.996, 0.759, 10.878], [9.887, 9.35, 10.274], [4.19, 2.687, 12.8], [4.801, 0.621, 16.013], [1.039, 9.508, 14.616], [9.252, 5.818, 6.266], [8.962, 2.128, 6.751], [7.935, 7.548, 10.263], [6.795, 3.326, 16.938], [9.746, 4.379, 5.622], [3.961, 7.389, 8.98], [6.796, 8.162, 7.527], [7.65, 5.815, 6.672], [4.055, 0.388, 8.107], [0.745, 3.134, 7.529], [2.071, 9.749, 9.908], [5.163, 6.847, 22.346], [8.659, 7.185, 20.212], [5.038, 0.554, 18.358], [8.791, 5.979, 18.472], [5.162, 2.963, 23.82], [6.973, 8.629, 19.784], [3.412, 4.259, 23.45], [1.644, 0.707, 18.436], [1.663, 2.964, 23.822], [6.914, 9.51, 23.447], [10.413, 0.48, 22.061], [6.913, 3.01, 21.865], [6.588, 9.639, 17.77], [5.165, 8.215, 23.818], [5.162, 0.156, 23.872], [10.454, 7.165, 18.35], [3.411, 3.008, 21.865], [1.678, 5.923, 18.472], [3.413, 9.51, 23.447], [8.651, 9.671, 19.532], [6.91, 4.259, 23.45], [10.352, 3.228, 19.679], [8.064, 3.503, 13.647], [1.615, 4.395, 19.86], [3.413, 0.482, 22.058], [3.352, 9.877, 18.077], [8.661, 6.846, 22.348], [10.416, 8.26, 21.861], [5.168, 9.685, 19.901], [8.582, 1.953, 20.179], [10.413, 9.507, 23.449], [3.45, 1.948, 18.196], [3.414, 5.732, 22.061], [5.171, 4.391, 19.973], [5.111, 7.115, 20.222], [1.662, 6.846, 22.345], [5.213, 1.812, 20.151], [8.629, 4.433, 19.824], [0.036, 1.956, 18.156], [8.663, 8.214, 23.819], [8.662, 0.156, 23.877], [6.939, 3.162, 19.834], [3.435, 4.712, 18.12], [1.834, 1.78, 13.65], [10.414, 3.007, 21.868], [6.997, 7.994, 16.466], [10.42, 8.658, 19.69], [3.393, 3.29, 19.728], [8.563, 9.023, 15.936], [5.164, 1.596, 22.347], [3.414, 8.259, 21.863], [1.662, 5.405, 23.873], [5.162, 5.406, 23.874], [5.071, 5.898, 18.575], [1.663, 1.596, 22.349], [8.664, 2.965, 23.822], [6.904, 7.148, 18.381], [6.474, 2.061, 17.94], [8.659, 5.405, 23.876], [6.911, 5.732, 22.06], [3.469, 7.262, 18.238], [6.916, 8.26, 21.862], [1.662, 8.214, 23.816], [6.915, 0.484, 22.059], [1.664, 0.155, 23.875], [3.388, 8.554, 19.797], [10.412, 4.26, 23.451], [1.683, 9.72, 20.002], [3.846, 5.191, 14.75], [1.681, 1.898, 20.183], [8.665, 1.597, 22.35], [10.41, 5.732, 22.062], [5.511, 6.357, 16.363], [9.74, 1.411, 14.817], [0.86, 0.766, 14.684], [8.246, 2.954, 16.451], [2.433, 3.453, 11.521], [0.289, 9.775, 17.908], [1.889, 6.52, 16.359], [8.44, 6.305, 16.446], [4.863, 0.228, 13.382], [9.734, 4.361, 15.467], [1.749, 7.119, 20.175], [3.306, 2.469, 15.213], [9.755, 8.061, 14.165], [8.819, 0.484, 17.262], [10.411, 4.695, 17.957], [8.368, 1.724, 13.726], [5.754, 8.914, 15.114], [1.982, 6.875, 13.913], [2.744, 8.962, 16.001], [1.845, 0.863, 16.233]]}, "structure_after_r2SCAN": {"cell_angstrom": [10.5, 10.5, 29.0], "elements": "O O O O O O Si O O O O O Si Si O O Si O O Si O O Si Si O O O Si O Si Si O O O O O Si O O O Si O O Si Si Si O Si Si Si Si Si O O Si Si O O O O O Si O O Si O O O O O O O Hf O Hf Hf O Hf Hf Hf O Hf O O O O O O O Hf Hf O Hf Hf O O O O Hf O O O Hf O O O O Hf O O O O O Hf O O O Hf Hf Hf O Hf O O O Hf Hf O O O O O O O O O O Hf Hf O O O Hf O O O Al O La O O O O La O La La La O Al O O La O", "tags": "11011101000011110100001111110101011001101010001011111001111110011000000121112121222212212121211121221121211211122111211112222122112212222121112211111111111111111111", "positions_angstrom": [[8.78, 1.904, 11.898], [0.729, 8.355, 11.804], [5.738, 10.232, 6.236], [5.724, 4.536, 15.565], [2.973, 7.35, 11.44], [2.248, 1.883, 9.378], [6.43, 6.566, 7.464], [1.858, 4.889, 15.183], [1.25, 0.537, 7.349], [0.655, 1.933, 5.229], [3.642, 8.702, 6.674], [6.142, 5.999, 8.986], [4.784, 1.817, 11.94], [6.734, 6.577, 10.434], [10.08, 1.38, 9.029], [0.984, 5.552, 11.875], [0.728, 7.141, 7.865], [0.946, 7.503, 9.413], [9.621, 7.134, 5.318], [8.644, 1.46, 8.203], [10.139, 5.967, 7.623], [3.02, 0.403, 5.556], [3.909, 6.536, 10.386], [8.329, 9.22, 10.915], [6.601, 6.204, 13.743], [7.418, 10.524, 10.605], [9.227, 6.364, 13.522], [1.583, 6.991, 12.134], [0.461, 9.756, 5.123], [5.532, 6.072, 14.919], [0.999, 1.764, 8.386], [5.324, 6.78, 11.168], [2.16, 6.698, 7.213], [7.639, 5.599, 11.375], [6.243, 2.202, 11.426], [4.944, 6.432, 6.75], [1.363, 0.512, 5.733], [7.8, 2.287, 9.324], [8.513, 9.075, 12.484], [7.773, 0.113, 7.977], [3.179, 0.485, 9.518], [8.379, 9.39, 5.807], [7.16, 1.515, 14.392], [7.14, 9.61, 6.864], [4.124, 10.233, 6.613], [3.674, 7.267, 7.385], [3.369, 5.056, 10.199], [10.28, 2.947, 6.213], [7.934, 5.569, 12.975], [5.776, 0.778, 14.643], [0.748, 8.882, 10.257], [7.623, 1.617, 10.822], [6.896, 5.441, 17.726], [0.056, 8.493, 7.27], [9.87, 8.713, 5.817], [2.459, 6.352, 14.938], [4.062, 0.859, 10.804], [9.757, 9.454, 10.095], [4.037, 3.174, 12.336], [4.944, 1.489, 15.865], [1.202, 10.16, 14.424], [9.252, 5.818, 6.266], [8.962, 2.128, 6.751], [7.595, 7.929, 10.226], [6.871, 4.195, 16.68], [9.746, 4.379, 5.622], [3.961, 7.389, 8.98], [6.796, 8.162, 7.527], [7.65, 5.815, 6.672], [4.055, 0.388, 8.107], [0.745, 3.134, 7.529], [2.019, 9.874, 9.864], [5.265, 7.859, 22.048], [8.786, 8.155, 19.903], [5.124, 1.496, 18.123], [8.933, 6.933, 18.158], [5.264, 3.975, 23.521], [7.056, 9.567, 19.488], [3.514, 5.271, 23.151], [1.74, 1.647, 18.136], [1.765, 3.976, 23.524], [7.016, 10.522, 23.149], [10.515, 1.492, 21.763], [7.014, 4.021, 21.567], [6.658, 10.51, 17.522], [5.267, 9.227, 23.519], [5.264, 1.167, 23.573], [10.59, 8.121, 18.038], [3.512, 4.02, 21.566], [1.797, 6.86, 18.222], [3.514, 10.521, 23.149], [8.737, 10.624, 19.264], [7.012, 5.271, 23.151], [10.466, 4.179, 19.36], [8.214, 4.071, 13.512], [1.711, 5.359, 19.593], [3.514, 1.493, 21.759], [3.452, 10.809, 17.823], [8.762, 7.857, 22.049], [10.518, 9.272, 21.563], [5.267, 10.662, 19.665], [8.7, 2.928, 19.872], [10.515, 10.519, 23.15], [3.545, 2.883, 17.908], [3.516, 6.744, 21.762], [5.302, 5.367, 19.706], [5.231, 8.101, 19.924], [1.764, 7.857, 22.047], [5.285, 2.807, 19.877], [8.734, 5.402, 19.505], [0.162, 2.928, 17.801], [8.765, 9.226, 23.52], [8.764, 1.168, 23.578], [7.055, 4.138, 19.545], [3.551, 5.667, 17.894], [1.715, 2.476, 13.378], [10.515, 4.019, 21.569], [7.089, 8.845, 16.219], [10.519, 9.618, 19.399], [3.506, 4.238, 19.434], [8.61, 9.905, 15.681], [5.266, 2.608, 22.048], [3.516, 9.27, 21.564], [1.764, 6.417, 23.574], [5.264, 6.417, 23.576], [5.192, 6.832, 18.306], [1.764, 2.607, 22.051], [8.766, 3.976, 23.524], [7.027, 8.033, 18.114], [6.566, 2.96, 17.707], [8.761, 6.417, 23.577], [7.013, 6.743, 21.761], [3.606, 8.231, 17.945], [7.018, 9.272, 21.564], [1.764, 9.226, 23.518], [7.017, 1.495, 21.761], [1.765, 1.167, 23.576], [3.491, 9.524, 19.514], [10.513, 5.271, 23.153], [1.777, 10.695, 19.716], [3.985, 6.052, 14.409], [1.767, 2.871, 19.873], [8.766, 2.609, 22.052], [10.512, 6.744, 21.763], [5.614, 7.179, 16.085], [9.823, 2.066, 14.694], [0.937, 1.404, 14.511], [8.317, 3.783, 16.212], [1.982, 3.636, 11.312], [0.352, 10.736, 17.646], [2.118, 7.361, 16.134], [8.572, 7.239, 16.14], [4.775, 0.961, 13.344], [9.996, 4.916, 15.27], [1.859, 8.102, 19.883], [3.469, 3.144, 14.809], [9.885, 8.638, 14.167], [8.858, 1.365, 17.054], [10.537, 5.636, 17.665], [8.476, 2.333, 13.568], [5.692, 9.687, 14.972], [1.701, 7.179, 13.758], [3.018, 9.742, 15.793], [2.022, 1.635, 15.933]]}, "run_times": ["melt and quench of 2 cells with the learned potential PET-MAD, 64 runs (164 atoms): 2,437 to 4,564 s each on 4 vCPUs (AMD EPYC, Intel Xeon).", "r²SCAN relaxation, 128 runs (164 atoms): 139 to 1,220 s each on 16 vCPUs (AMD EPYC, Intel Xeon).", "HSE06 single point, 4 runs (164 atoms): 522 to 1,167 s each on 16 vCPUs (AMD EPYC, Intel Xeon)."]}